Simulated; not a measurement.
{"formula": "Na3Li3Sc2F12", "space_group": "Ia-3d", "property": "relaxed structure and formation energy", "method": {"name": "r²SCAN", "program": "dft", "known_error": "On oxides and halides in our tests, it missed measured formation enthalpies by 0.07 eV per atom and volumes by 1% on average. Its competing phases and elements may have used any of our builds. Put on one zero, their energies agreed within 0.13 meV per atom in nine of ten, but about one magnetic run in fifty ended in another state."}, "notes": ["A learned potential took the relaxation's first steps, and DFT finished it. No distortion of lower symmetry was looked for, except any that an order of spins or orbitals brings, so the crystal may be unstable against one.", "The hull is built from a list of measured and predicted phases of these elements, in the same method. Most of those were relaxed by a learned potential and then loosely by DFT, which in a few left the potential's cell as it was.", "In our tests the cohesive energies of 22 transition metals missed by 0.4 eV per atom on average, and a compound carries its elements' errors in proportion.", "The formation energy is relative to bcc Na, bcc Li, hcp Sc (ferromagnetic in r²SCAN, unlike the real metal; the moments lower that metal by about 40 meV per Sc atom) and F₂ molecules.", "Our list of phases has no other structure of this formula, so none was compared.", "The gap of a halide in r²SCAN is typically 25 to 35% too narrow, by our tests."], "structure": {"cell": {"a": 12.483}, "sites": [["Na", "24c", 0.125, 0, 0.25], ["Li", "24d", 0.375, 0, 0.25], ["Sc", "16a", 0, 0, 0], ["F", "96h", 0.0304, 0.0525, 0.6496]], "relaxed_in": "r²SCAN", "before_relaxation": {"source": "a measured one from the Crystallography Open Database", "space_group": "Ia-3d", "cell": {"a": 12.607}, "sites": [["Na", "24c", 0.125, 0, 0.25], ["Li", "24d", 0.375, 0, 0.25], ["Sc", "16a", 0, 0, 0], ["F", "96h", 0.0343, 0.0499, 0.6407]]}}, "values": {"formation_energy_eV_per_atom": -3.574, "energy_above_hull_meV_per_atom": 0, "cohesive_energy_eV_per_atom": 4.9, "band_gap_eV": 7.8, "gap_is_direct": false, "least_direct_gap_eV": 7.89, "density_g_per_cm3": 2.78, "volume_Å3_per_atom": 12.16, "magnetic_order": "none", "dimensions_of_bonding": 3, "is_polar": false, "nearest_neighbours_Å": {"Li–F": 1.84, "Sc–F": 2.02, "Na–F": 2.4}, "neighbours": {"Na": "8 F (4 at 2.40 and 4 at 2.51 Å)", "Li": "4 F at 1.84 Å [LiF₄ tetrahedron, angles 100 to 114°]", "Sc": "6 F at 2.02 Å [ScF₆ octahedron, angles 86 to 94°]", "F": "1 Li at 1.84 Å, 1 Sc at 2.02 Å and 2 Na at 2.40 and 2.51 Å"}, "shortest_distances_of_other_pairs_Å": {"Na–Li": 3.12, "Na–Sc": 3.49, "Li–Sc": 3.49, "Na–Na": 3.82, "Li–Li": 3.82}, "lowest_mixture_of_other_formulas": [{"formula": "NaScF4", "space_group": "P3_1", "share_of_atoms": 0.45, "formation_energy_eV_per_atom": -3.865}, {"formula": "LiF", "space_group": "Fm-3m", "share_of_atoms": 0.3, "formation_energy_eV_per_atom": -3.171, "structure_is_from": "the Materials Project"}, {"formula": "Na3ScF6", "space_group": "P2_1/c", "share_of_atoms": 0.25, "formation_energy_eV_per_atom": -3.519, "structure_is_from": "the Materials Project"}], "energy_above_that_mixture_meV_per_atom": -4}, "measured": ["Measured at an unlisted temperature: a = 12.607 Å (Comptes Rendus Hebdomadaires des Seances de l'Academie des Sciences, Serie C, Sciences Chimiques 269, 1120, 1969; COD 1000176). The relaxed volume is 2.9% smaller. In the measured cell, the relaxed fractional coordinates put every atom within 0.13 Å of its measured place. One Sc atom's 6 nearest F in the measured crystal lie at a mean of 1.93 Å, and in the relaxed one the same atoms lie at a mean of 2.02 Å. Either the calculation or the measurement may be at fault, since published coordinates are often much less sure than the cell.", "Measured: volume 12.52 Å³/atom (diffraction)."], "notes_on_the_results": {"notes": ["Through its 8 F, Na shares edges with 4 Na, 2 Li and 4 Sc, and corners with 4 Li. Through its 4 F, Li shares edges with 2 Na, and corners with 4 Na and 4 Sc. Through its 6 F, Sc shares edges with 6 Na, and corners with 6 Li.", "The relaxed crystal is itself among the listed phases, one from the Materials Project, and the Materials Project or the COD lists a sample in its space group.", "No moments survive from a start with parallel spins.", "The band gap is indirect, from H to Γ. The least direct gap lies at a point near k = (0.83, 0, 0). Here k is in the reciprocal axes of the conventional cell."]}, "run_times": {"relaxation_and_ground_state": ["The learned potential PET-MAD, first guess at the structure, which DFT may not use (80 atoms): 14 s on 4 vCPUs (Intel Xeon).", "r²SCAN single point, 2 runs (80 atoms): 9 s (3×3×3 k-mesh, spin-polarised) and 17 s (4×4×4 k-mesh) on 16 vCPUs (AMD EPYC).", "r²SCAN relaxation (80 atoms, 3×3×3 k-mesh, 4 steps): 13 s on 16 vCPUs (AMD EPYC).", "r²SCAN single point with band energies, 3 runs (80 atoms, 3×3×3 k-mesh): from 10 s (bands at 4 k-points) to 24 s (bands at 8 k-points) on 16 vCPUs (AMD EPYC), summing to 45 s.", "Together these used 23 vCPU-minutes."]}}